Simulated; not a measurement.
{"formula": "La2RhPt3Al4", "space_group": "P-4m2", "property": "electric field gradients and quadrupole couplings", "method": {"name": "r²SCAN", "program": "dft", "known_error": "These runs use's own PAW data, which differ from the ground state's."}, "notes": ["The gradients are for atoms at rest. Vzz is the tensor's principal value of largest size. A coupling is the size of eQVzz/h, for the isotope's tabulated quadrupole moment Q (Stone, IAEA, INDC(NDS)-0833, 2021). A site's number counts its element's sites in the structure's order.", "Spin–orbit coupling is left out, which can move the gradients at and beside Pt. In our tests it moved some heavy elements' by next to nothing, and Bi's in Bi₂Se₃ by over half.", "At La, Rh, Al1, Al2 and Al3, a coarser mesh of k-points may change the gradient by up to a quarter, or by 0.04 × 10²¹ V/m² where it is small."], "caution": "Some of these results are doubtful; see the notes after them.", "values": {"sites": {"La": {"Vzz_1e21_V_per_m2": 5.09, "asymmetry": 0.57, "isotope": "139La", "quadrupole_coupling_size_MHz": 25.3, "highest_NQR_line_MHz": 5.24}, "Rh": {"Vzz_1e21_V_per_m2": 4.08, "asymmetry": 0.0}, "Pt1": {"Vzz_1e21_V_per_m2": 12.2, "asymmetry": 0.0, "Vzz_axis": "along c"}, "Pt2": {"Vzz_1e21_V_per_m2": -2.72, "asymmetry": 0.53, "Vzz_axis": "along c (towards a neighbouring Al)"}, "Al1": {"Vzz_1e21_V_per_m2": -0.35, "asymmetry": 0.0, "isotope": "27Al", "quadrupole_coupling_size_MHz": 1.24, "highest_NQR_line_MHz": 0.373}, "Al2": {"Vzz_1e21_V_per_m2": -0.22, "asymmetry": 0.0, "isotope": "27Al", "quadrupole_coupling_size_MHz": 0.779, "highest_NQR_line_MHz": 0.234}, "Al3": {"Vzz_1e21_V_per_m2": -1.27, "asymmetry": 0.37, "isotope": "27Al", "quadrupole_coupling_size_MHz": 4.51, "highest_NQR_line_MHz": 1.32}}}, "structure": {"cell": {"a": 4.31, "c": 10.357}, "sites": [["La", "2g", 0, 0.5, 0.2482], ["Rh", "1a", 0, 0, 0], ["Pt", "1b", 0.5, 0.5, 0], ["Pt", "2g", 0, 0.5, 0.6332], ["Al", "1c", 0.5, 0.5, 0.5], ["Al", "1d", 0, 0, 0.5], ["Al", "2g", 0, 0.5, 0.8777]], "relaxed_in": "r²SCAN", "starting_structure": "a calculated one from the Alexandria database"}, "ground_state": {"method": "r²SCAN", "program": "dft", "energy_above_hull_meV_per_atom": 25, "magnetic_order": "none"}, "notes_on_the_results": {"notes": ["At Pt2, a coarser mesh of k-points changes the gradient by 7%.", "By Löwdin's projections in the DFT code, Pt1's d orbitals hold 9.00 electrons, and dxy + dx²−y² − (dxz + dyz)/2 − dz² is −0.08, with z along the axis of Vzz; Pt2's d orbitals hold 9.03 electrons, and dxy + dx²−y² − (dxz + dyz)/2 − dz² is 0.00, with z along the axis of Vzz. These counts move charge from anions to cations, so they compare only between sites with like neighbours, and to about 0.03 electron. A positive imbalance makes Vzz more positive, but uneven p orbitals, which aren't counted, often outweigh it.", "The gradient at Pt1 and Pt2 is what is left of large parts that cancel.", "We haven't compared a gradient at Pt1 and Pt2 with measurement, so the known error doesn't cover it."]}, "run_times": {"this_property": ["r²SCAN single point with electric field gradients (10 atoms, 2,048 k-points): 70 s on 4 vCPUs (Intel Xeon).", "r²SCAN single point with electric field gradients on a coarser k-mesh as a check (10 atoms, 968 k-points): 72 s on 4 vCPUs (Intel Xeon).", "r²SCAN single point (10 atoms, 486 k-points): 29 s on 4 vCPUs (AMD EPYC).", "Together these used 11 vCPU-minutes."]}}